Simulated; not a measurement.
{"formula": "GaAlVF6", "space_group": "P312", "property": "magnetic ordering temperature, exchange couplings and magnons", "method": {"name": "r²SCAN+U (U = 1 eV on V) fit to collinear orders' energies, with a classical Monte Carlo", "program": "The DFT code and UppASD 6.0.2", "known_error": "On oxides and fluorides with a U it was mostly too low, and came within a quarter of the measured ordering temperature for 7 of 9 in our first test but only 1 of 11 in a second, where it gave 0.1 to 2 times the measured one, and it was far too high for a ferromagnetic iodide."}, "notes": ["These values belong to the calculated collinear order, which may well not be the real one, and another order would have others.", "The couplings are from the energies of collinear orders, with the relaxed crystal held. 16 runs were made, in cells of up to 36 atoms. The k-meshes have 18 to 48 points.", "The model leaves out anisotropy, which can hold a collinear order against a small gain.", "The Curie–Weiss temperature is much rougher than an ordering temperature, and can have the wrong sign where couplings compete.", "A coupling's neighbours are the number of such pairs that an atom of its first site has, on average.", "With the same couplings, quantum spins S would have mean-field and Curie–Weiss temperatures (S + 1)/S times as large as these classical ones.", "With a U the couplings and magnons may still be too strong. Classical spins order too low, which can hide that in the temperature.", "The remaining notes are on the crystal's structure and ground state.", "In our tests on five chlorides and bromides, the gap in r²SCAN with a U was up to 1.5 eV too narrow. We have tested no fluoride, whose gap may be several eV too narrow.", "r²SCAN+U can choose the wrong magnetic order, or give one to a crystal that really has none."], "caution": "Some of these results are doubtful; see the notes after them.", "values": {"curie_temperature_K": null, "mean_field_temperature_K": null, "curie_weiss_temperature_K": -1.4, "model_keeps_the_order": false, "magnon_bandwidth_meV": null, "mean_spins_with_what_they_induce_μB": {"V": 3.0}, "chief_couplings": [{"pair": "V–V", "distance_Å": 5.25, "neighbours": 6, "J_meV": -0.06}, {"pair": "V–V", "distance_Å": 7.63, "neighbours": 12, "J_meV": 0.0}]}, "structure": {"cell": {"a": 5.254, "c": 5.527}, "sites": [["Ga", "1a", 0, 0, 0], ["Al", "1d", "1/3", "2/3", 0.5], ["V", "1f", "2/3", "1/3", 0.5], ["F", "6l", 0.0386, 0.3893, 0.3157]], "relaxed_in": "r²SCAN+U (U = 1 eV on V)", "starting_structure": "a calculated one from the Alexandria database"}, "ground_state": {"method": "r²SCAN+U", "program": "dft", "energy_above_hull_meV_per_atom": 131, "magnetic_order": "ferromagnetic", "kind_of_order_is_decided_in_this_method": false}, "notes_on_the_results": {"notes": ["They are fitted to E = −Σ J e·e over pairs of unit vectors, so a positive J favours parallel spins. There are 5 couplings, out to 9.1 Å, which take in those of longer bonds. Of the couplings, 2 are too small to tell from none, and taken as none. The fit misses the energies by 0.00 meV per spin, where those energies span 0.26 meV per spin. One of the orders lies 0.25 meV per spin below the calculated order.", "All of one atom's couplings add up to: V −0.37 meV.", "Cooled in UppASD, the model ends in a spiral with a period of about 7.2 Å, 0.29 meV per spin below this order. In that state the V–V pairs at 5.25 Å that are parallel in this order have a mean cosine of −0.50, and the V–V pairs at 7.63 Å that are parallel in this order have a mean cosine of +0.18.", "In a classical Monte Carlo (UppASD) the cooled state orders at 0.36 K, against 0.79 K in mean field. Since that state isn't the collinear order that was calculated, neither of its temperatures is given as a value.", "The remaining notes are on the crystal's structure and ground state.", "The magnetic order is undecided, since the lowest states are too close to rank with confidence.", "The gap depends on the order: in r²SCAN+U and on the same k-points, another state, with opposed spins and no net moment, has a gap that is 0.08 eV wider."]}, "run_times": {"this_property": ["r²SCAN+U single point, 6 runs (18 atoms, spin-polarised): from 13 s (48 k-points) to 22 s (36 k-points) on 4 vCPUs (AMD EPYC), summing to 1.8 min.", "r²SCAN+U single point, 10 runs (36 atoms, spin-polarised): from 11 s to 32 s (both of those: 18 k-points) on 16 vCPUs (AMD EPYC), summing to 2.9 min.", "UppASD, classical Heisenberg Monte Carlo temperature scan with the model's ground state (1 spin and 9 couplings per cell, supercells of some thousands of spins): 48 s on 16 vCPUs (Intel Xeon).", "Together these used 66 vCPU-minutes."]}}